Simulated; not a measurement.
{"formula": "CeAgH2Br8", "space_group": "P-1", "property": "magnetic ground state among collinear orders", "method": {"name": "r²SCAN+rVV10", "program": "dft", "known_error": "On insulators without a U in our tests, it told rightly whether a magnet has a net moment or is an antiferromagnet in 124 of 135, missed measured ordered moments by 0.4 μB on average, and gave an order to 9 of 22 that really have none. Its competing phases and elements may have used any of our builds. Put on one zero, their energies agreed within 0.13 meV per atom in nine of ten, but about one magnetic run in fifty ended in another state."}, "notes": ["The moments are spins alone, and a site's is that within a sphere whose radius is about 0.4 of its atom's shortest bond.", "A label such as Br1 counts that element's sites, in the structure's order.", "r²SCAN leaves the 4f electron of trivalent Ce at the Fermi level, which can make an insulator a metal. A partly filled 4f shell has several states in r²SCAN, and a calculation can end in one that is up to 0.1 eV per atom above the lowest."], "caution": "Some of these results are doubtful; see the notes after them.", "structure": {"cell": {"a": 6.776, "b": 7.582, "c": 7.009, "alpha": 89.92, "beta": 96.46, "gamma": 106.8}, "sites": [["Ag", "1a", 0, 0, 0], ["Ce", "1c", 0, 0.5, 0], ["H", "2i", 0.2659, 0.8817, 0.3832], ["Br", "2i", 0.2509, 0.8313, 0.8712], ["Br", "2i", 0.2402, 0.5621, 0.3493], ["Br", "2i", 0.2514, 0.2993, 0.8704], ["Br", "2i", 0.2677, 0.0735, 0.3849]], "relaxed_in": "r²SCAN+rVV10", "starting_structure": "a calculated one from the Alexandria database"}, "values": {"magnetic_order": "antiferromagnetic", "kind_of_order_is_decided_in_this_method": true, "net_moment_μB_per_formula_unit": 0.0, "site_moments_μB": {"Ag": [0.25, -0.25], "Br1": [0.11, -0.11], "Br3": [0.11, -0.11]}, "list_of_orders": [{"order": "the ground state's order (spins opposed in none of the Ag–Ag pairs at 6.77 Å, all at 6.99 Å and all at 7.64 Å)", "energy_meV_per_magnetic_atom": -36}, {"order": "spins opposed in none of the Ag–Ag pairs at 6.77 Å, none at 6.99 Å and all at 7.64 Å", "energy_meV_per_magnetic_atom": -35}, {"order": "spins opposed in all of the Ag–Ag pairs at 6.77 Å, all at 6.99 Å and all at 7.64 Å", "energy_meV_per_magnetic_atom": -34}, {"order": "spins opposed in all of the Ag–Ag pairs at 6.77 Å, none at 6.99 Å and all at 7.64 Å", "energy_meV_per_magnetic_atom": -33}, {"order": "parallel spins", "energy_meV_per_magnetic_atom": 0}]}, "ground_state": {"method": "r²SCAN+rVV10", "program": "dft", "energy_above_hull_meV_per_atom": 30}, "notes_on_the_results": {"notes": ["By their coarse meshes of k-points, the list's energies can be several meV off.", "Spins are parallel out to 6.78 Å, and opposed in all of the Ag–Ag pairs at 7.01 Å and in all at 7.58 Å. The spins form alternating (0 1 −1) layers, 5.1 Å apart.", "This is the lowest state found from 13 collinear starts. The list's distances and energies, per Ag, are from rougher runs with fewer k-points, on the structure relaxed from parallel spins. With the two compared states relaxed and with the full k-points, this state lies 37 meV per Ag below parallel spins. The list leaves out further states, from −0.9 up. In the list, the state at 0 is a metal.", "In r²SCAN+rVV10, a gap as narrow as this crystal's is often half the real one, or less.", "Its Ce comes out tetravalent, with no moment, which is doubtful in a compound without N, O, F or Cl: in our tests Ce was trivalent in all 30 such compounds that had a gap and a measured structure, though most of their formulas ask for that. So the real crystal, if it exists, may have moments on Ce, and then a narrower gap or none, whatever the method's usual error."]}}